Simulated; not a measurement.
{"formula": "TlNpSn2Cl8", "space_group": "P-1", "property": "Mössbauer parameters", "of": {"nucleus": "237Np"}, "method": {"name": "r²SCAN", "program": "dft", "known_error": "In our tests its isomer shifts missed 6 measured ones by 6 mm/s on average, of a range of 92."}, "notes": ["The parameters are for atoms at rest. They are calculated with harder PAW data than usual. Velocities are for the γ ray of 59.54 keV. They are calculated without the U, on the structure and in the magnetic order that r²SCAN+U gave. The coupling is eQVzz, for the ground level's tabulated quadrupole moment Q of +3886 mb (Stone, IAEA, INDC(NDS)-0833, 2021).", "The isomer shift is against NpAl₂, from the density at the nucleus by a straight line that is fitted to the measured shifts of 6 sites. So few sites, of which only one is in a metal, make the known error itself unsure. The one of Np(VI) was missed by 16 mm/s when it was left out of the fit. We haven't compared this nucleus's calculated couplings with measured ones.", "Spin–orbit coupling is left out, which can move the gradients at and beside Tl, Np and Sn. In our tests it moved some heavy elements' by next to nothing, and Bi's in Bi₂Se₃ by over half.", "The gradients are those of the magnetic state, whose order, uneven filling of the orbitals or slight distortion can give a site a gradient or an asymmetry that the structure's symmetry forbids.", "The remaining notes are on the crystal's structure and ground state.", "The ground state's moments on neptunium are the spins alone, without the orbital moments that spin–orbit coupling brings. The real moments on neptunium, and their order, may be quite different, or they may vanish.", "With spin–orbit coupling a gap in r²SCAN+U is usually too narrow, so it needn't be nearer the real one than the gap without.", "r²SCAN+U can choose the wrong magnetic order, or give one to a crystal that really has none."], "caution": "The crystal's structure or ground state is in some doubt; see the notes after the results.", "structure": {"cell": {"a": 6.305, "b": 6.744, "c": 9.25, "alpha": 85.27, "beta": 87.44, "gamma": 89.52}, "sites": [["Tl", "1a", 0, 0, 0], ["Np", "1b", 0, 0, 0.5], ["Sn", "2i", 0.5124, 0.4994, 0.2454], ["Cl", "2i", 0.227, 0.8268, 0.2834], ["Cl", "2i", 0.2596, 0.3346, 0.4613], ["Cl", "2i", 0.2667, 0.8683, 0.7177], ["Cl", "2i", 0.2635, 0.378, 0.0667]], "relaxed_in": "r²SCAN+U (U = 1 eV on Np)", "starting_structure": "a calculated one from the Alexandria database"}, "values": {"sites": {"Np": {"isomer_shift_mm_per_s": 30, "quadrupole_coupling_mm_per_s": null}}}, "ground_state": {"method": "r²SCAN+U", "program": "dft", "energy_above_hull_meV_per_atom": 59, "magnetic_order": "ferromagnetic", "kind_of_order_is_decided_in_this_method": false}, "notes_on_the_results": {"notes": ["At Np the calculation gives a quadrupole coupling eQVzz of +23.76 mm/s, from Vzz = +12.1 at 78° to its shortest bond (to Cl) and η = 0.42, with Vzz in 10²¹ V/m².", "No quadrupole coupling is given as a value, since the f shell may be partly filled, and this calculation can't be relied on for which of its orbitals are filled.", "No hyperfine field is given, since at Np it usually comes mostly from the 5f electrons' orbital moment, which needs spin–orbit coupling.", "The remaining notes are on the crystal's structure and ground state.", "The magnetic order is undecided, since the lowest states are too close to rank with confidence.", "The electrons with a U may settle in several states, and this is the lowest that a search found in this cell."]}, "run_times": {"this_property": ["r²SCAN single point (12 atoms, 24 k-points, spin-polarised): 3.3 min on 4 vCPUs (Intel Xeon).", "r²SCAN single point (12 atoms, 96 k-points, spin-polarised): 4.0 min on 16 vCPUs (Intel Xeon).", "r²SCAN single point with electric field gradients (12 atoms, 96 k-points, spin-polarised, 800 eV cutoff): 7.8 min on 16 vCPUs (Intel Xeon).", "Together these used 3.4 vCPU-hours."]}}